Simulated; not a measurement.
{"formula": "Mg3Pd2Sn", "space_group": "P4/mmm", "property": "orbital make-up of the electronic states", "method": {"name": "r²SCAN, with Löwdin's projections of the states", "program": "our DFT code", "known_error": "In our tests on 61 crystals, our DFT code and VASP agreed within 0.05 eV on a centre and 1 point on a share nine times in ten, but another choice of orbitals often changes a share by 10 to 60% of itself, and typically moves a centre by 0.1 eV, or by 0.3 for an early metal's d and 0.7 for a metal's p."}, "notes": ["Our DFT code projects the states on free atoms' orbitals, made orthogonal by Löwdin's method, and our own script averages over energy, so counts and shares are approximate.", "A shell's centre is the mean energy of the middle 80% of its filled states, over all its element's atoms, and its marks are the means around their 10% and 90% points. Its count includes its share of the bonds, so a formally empty shell has one too.", "Energies are from the Fermi level, and states are counted down to −12 eV, or −17 for Sn 5s and Sn 5p. A shell may have gaps between its marks, so its centre is a mean and needn't be a level. Weight in a distant band can pull a mark far out, and the centre too.", "Densities of states are of both spins, and are converged to about 5%, except beside narrow peaks and in dips. Those at the Fermi level are averaged over about 0.1 eV, so beside a steep edge they take in its tail.", "These states are calculated without spin–orbit coupling, which would split Sn 5p."], "caution": "Some of these results are doubtful; see the notes after them.", "values": {"filled_shells": {"Pd 4d": {"electrons_per_atom": 9.7, "centre_eV": -3.36, "lower_mark_eV": -4.5, "upper_mark_eV": -2.3}, "Sn 5s": {"electrons_per_atom": 1.7, "centre_eV": -7.13, "lower_mark_eV": -10.1, "upper_mark_eV": -2.2}, "Sn 5p": {"electrons_per_atom": 3.2, "centre_eV": -3.12, "lower_mark_eV": -7.3, "upper_mark_eV": -0.7}}, "states_at_the_fermi_level_per_eV_per_atom": 0.34, "mean_states_per_eV_per_atom_in_ranges_from_the_fermi_level": {"−1.5 to 0 eV": 0.3, "−0.3 to 0 eV": 0.32, "0 to 0.3 eV": 0.34, "0 to 1.5 eV": 0.33}, "shares_at_the_fermi_level_percent": {"Sn 5p": 21, "Pd 4d": 17, "Sn 5s": 4, "the rest": 59}, "states_at_the_fermi_level_per_eV_per_atom_of_its_element": {"Pd 4d": 0.17, "Sn 5s": 0.085, "Sn 5p": 0.42}}, "structure": {"cell": {"a": 3.111, "c": 11.323}, "sites": [["Mg", "1a", 0, 0, 0], ["Mg", "2g", 0, 0, 0.2877], ["Pd", "2h", 0.5, 0.5, 0.1457], ["Sn", "1d", 0.5, 0.5, 0.5]], "relaxed_in": "r²SCAN", "starting_structure": "a calculated one from the Alexandria database"}, "ground_state": {"method": "r²SCAN", "program": "our DFT code", "energy_above_hull_meV_per_atom": 43, "magnetic_order": "none"}, "notes_on_the_results": {"notes": ["Within 1.5 eV of the Fermi level the density of states, per eV and atom and averaged over about 0.1 eV, is highest (0.37) at −1.40 eV. Within 1.5 eV of the Fermi level it is lowest (0.25) at −0.55 eV.", "The rest of the states lies in shells that aren't named, such as most elements' outer s, or in no orbital, as between the atoms. At the Fermi level it is so large that the named shells are a poor description. Most metals' empty p shells aren't projected on, so their neighbours' counts and shares take in part of that weight."]}, "run_times": {"this_property": ["Our DFT code, r²SCAN single point with density of states (6 atoms, 484 k-points, 2,646-point k-mesh for the density of states): 30 s on 4 vCPUs (AMD EPYC)."]}}